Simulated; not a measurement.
{"formula": "EuSi2O2N2", "space_group": "P1", "property": "refractive index and optical absorption", "method": {"name": "r²SCAN by independent particles, moved to HSE06's gap, without excitons, local fields, phonons or spin–orbit coupling", "program": "dft", "known_error": "We have no test on magnets, and in our tests on 54 other crystals with direct gaps over 1.2 eV, it missed the refractive index measured below the gap by 3% on average."}, "notes": ["The onsets share the error of HSE06's gap. In our tests on three rock-salt chalcogenides of divalent europium, HSE06's gap was 1 to 1.5 eV narrower than the measured one, and we have no test on its other compounds.", "The remaining notes are on the crystal's structure and ground state.", "r²SCAN can make the volume of a compound of divalent Eu 5% too small.", "r²SCAN puts europium's filled 4f states too high, so the real gap may be much wider than r²SCAN's.", "r²SCAN can choose the wrong magnetic order, or give one to a crystal that really has none."], "caution": "Some of these results are doubtful; see the notes after them.", "values": {"refractive_index_at_long_wavelengths": 1.88, "electronic_permittivity": 3.52, "refractive_index_at_589_nm": 1.94, "refractive_index_at_589_nm_by_polarisation": {"perpendicular to the ac plane": 1.87, "at 9° from a": 1.92, "nearly perpendicular to the ab plane": 2.02}, "birefringence_at_long_wavelengths": 0.098, "birefringence_at_589_nm": 0.152, "abbe_number": null, "onset_of_direct_absorption_at_1_per_μm_eV": 2.93, "onset_above_band_gap_eV": 0.27, "onset_of_direct_absorption_at_10_per_μm_eV": 3.25, "direct_absorption_at_589_nm_per_μm": 0, "efficiency_of_an_ideal_solar_cell_0.5_μm_thick_by_direct_absorption_percent": 6.2}, "structure": {"cell": {"a": 7.087, "b": 7.249, "c": 7.259, "alpha": 88.76, "beta": 84.85, "gamma": 75.92}, "sites": [["Eu", "1a", 0, 0, 0], ["Eu", "1a", 0.0115, 0.0106, 0.5097], ["Eu", "1a", 0.4768, 0.1058, 0.2522], ["Eu", "1a", 0.49, 0.1154, 0.7603], ["Si", "1a", 0.1273, 0.4497, 0.9375], ["Si", "1a", 0.2167, 0.4541, 0.5251], ["Si", "1a", 0.3214, 0.6655, 0.1835], ["Si", "1a", 0.4088, 0.666, 0.7739], ["Si", "1a", 0.6247, 0.4597, 0.4364], ["Si", "1a", 0.7077, 0.4563, 0.0243], ["Si", "1a", 0.8278, 0.6564, 0.69], ["Si", "1a", 0.9117, 0.6594, 0.2754], ["O", "1a", 0.2124, 0.235, 0.0065], ["O", "1a", 0.2283, 0.2297, 0.514], ["O", "1a", 0.259, 0.8849, 0.2486], ["O", "1a", 0.2751, 0.8788, 0.7557], ["O", "1a", 0.6789, 0.2399, 0.5007], ["O", "1a", 0.6783, 0.2424, 0.0104], ["O", "1a", 0.8094, 0.8721, 0.758], ["O", "1a", 0.8081, 0.8835, 0.2683], ["N", "1a", 0.1119, 0.6164, 0.11], ["N", "1a", 0.2774, 0.4962, 0.7453], ["N", "1a", 0.3916, 0.5057, 0.3611], ["N", "1a", 0.493, 0.6256, 0.9934], ["N", "1a", 0.6143, 0.6196, 0.6159], ["N", "1a", 0.7703, 0.5031, 0.2432], ["N", "1a", 0.8944, 0.4907, 0.8647], ["N", "1a", 0.9963, 0.6099, 0.4949]], "relaxed_in": "r²SCAN", "starting_structure": "a calculated one from the Materials Project"}, "ground_state": {"method": "r²SCAN", "program": "dft", "energy_above_hull_meV_per_atom": 0, "magnetic_order": "ferromagnetic", "kind_of_order_is_decided_in_this_method": false}, "notes_on_the_results": {"notes": ["Every transition is moved up by 2.01 eV, which makes the least direct gap 2.66 eV, as in HSE06. That is also its band gap.", "The transition across r²SCAN's least direct gap, at Γ, is weak: its Kane energy 2|p|²/m is 0.04 eV, as a mean over polarisations. That is summed over the 8 transitions within about 0.03 eV of the lowest. No transition at that point up to 3.0 eV higher has a mean Kane energy of 1 eV.", "Some polarisation reaches 1 per μm at 2.74 eV, and at 3.21 eV all of them do, a spread of 0.46 eV. The first polarisation lies at 17° from c and the last perpendicular to the ac plane, 89° apart.", "Up to 10 eV, the mean ε₂, smoothed, has peaks of 2.0 at 3.4 eV and 0.77 at 5.1 eV.", "The mean index rises by 0.0694 from 656 to 486 nm, for an Abbe number of 13.5, which doesn't count, since the crystal absorbs at or near those wavelengths.", "Sunlight (AM1.5G) offers 4.4 mA/cm² above the band gap of 2.66 eV, of which a film 500 nm thick on a mirror, with no reflection at its front, absorbs 2.9. With only the radiative loss of a perfect absorber with that gap, a film's efficiency would be 6.2%. That is as uncertain as the absorption near the edge.", "The shift exceeds the gap that it corrects, so the strength of the absorption near the edge is uncertain. Where that absorption is strong, the index is uncertain too, even at long wavelengths. In a magnet one shift for all transitions is crude, and those within an ion's own shell, which colour many such crystals, are missing. r²SCAN misplaces the f levels of Eu, so the transitions from or to them are unreliable.", "The remaining notes are on the crystal's structure and ground state.", "The magnetic order is undecided, since the lowest states are too close to rank with confidence.", "The gap depends on the order: in r²SCAN and on the same k-points, another state, with opposed spins and no net moment, has a gap that is 0.13 eV wider."]}, "run_times": {"this_property": ["HSE06 single point with band energies (28 atoms, 3×3×3 k-mesh, bands at 7 k-points, spin-polarised): 1.9 min on 16 vCPUs (AMD EPYC).", "r²SCAN single point with independent-particle optics, 2 runs (28 atoms, 140 k-points, spin-polarised): 3.8 min (1 k-point for the optics, 84 empty bands) and 24 min (128 empty bands) on 16 vCPUs (AMD EPYC).", "Together these used 8.0 vCPU-hours."]}}